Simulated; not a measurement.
{"formula": "Ca2Rh2As", "space_group": "Fdd2", "property": "orbital make-up of the electronic states", "method": {"name": "r²SCAN, with Löwdin's projections of the states", "program": "our DFT code", "known_error": "In our tests on 61 crystals, our DFT code and VASP agreed within 0.05 eV on a centre and 1 point on a share nine times in ten, but another choice of orbitals often changes a share by 10 to 60% of itself, and typically moves a centre by 0.1 eV, or by 0.3 for an early metal's d and 0.7 for a metal's p."}, "notes": ["Our DFT code projects the states on free atoms' orbitals, made orthogonal by Löwdin's method, and our own script averages over energy, so counts and shares are approximate.", "A shell's centre is the mean energy of the middle 80% of its filled states, over all its element's atoms, and its marks are the means around their 10% and 90% points. Its count includes its share of the bonds, so a formally empty shell has one too.", "Energies are from the Fermi level, and states are counted down to −12 eV, or −17 for As 4s and As 4p. A shell may have gaps between its marks, so its centre is a mean and needn't be a level. Weight in a distant band can pull a mark far out, and the centre too.", "Densities of states are of both spins, and are converged to about 5%, except beside narrow peaks and in dips. Those at the Fermi level are averaged over about 0.1 eV, so beside a steep edge they take in its tail.", "The rest of the states lies in shells that aren't named, such as most elements' outer s, or in no orbital, as between the atoms. Most metals' empty p shells aren't projected on, so their neighbours' counts and shares take in part of that weight.", "The empty d shell of Ca is projected on for the shares, and not for the counts.", "The d shell of Ca is wide enough to take in part of the neighbours' states, so its weight at the Fermi level can be too high."], "structure": {"cell": {"a": 9.958, "b": 15.118, "c": 5.517}, "sites": [["Ca", "16b", 0.0806, 0.2032, 0], ["Rh", "16b", 0.0912, 0.1312, 0.4968], ["As", "8a", 0, 0, 0.3048]], "relaxed_in": "r²SCAN", "starting_structure": "a calculated one, made by putting other elements into a structure from the Materials Project or the Crystallography Open Database and relaxing it with the learned potential PET-OMat"}, "values": {"filled_shells": {"Rh 4d": {"electrons_per_atom": 8.7, "centre_eV": -2.03, "lower_mark_eV": -4.0, "upper_mark_eV": -0.8}, "As 4s": {"electrons_per_atom": 1.6, "centre_eV": -11.71, "lower_mark_eV": -12.1, "upper_mark_eV": -8.2}, "As 4p": {"electrons_per_atom": 3.9, "centre_eV": -3.85, "lower_mark_eV": -5.4, "upper_mark_eV": -0.8}}, "states_at_the_fermi_level_per_eV_per_atom": 0.32, "mean_states_per_eV_per_atom_in_ranges_from_the_fermi_level": {"−1.5 to 0 eV": 0.82, "−0.3 to 0 eV": 0.49, "0 to 0.3 eV": 0.24, "0 to 1.5 eV": 0.4}, "shares_at_the_fermi_level_percent": {"Rh 4d": 45, "As 4p": 18, "Ca 3d": 17, "As 4s": 1, "the rest": 18}, "states_at_the_fermi_level_per_eV_per_atom_of_its_element": {"Ca 3d": 0.14, "Rh 4d": 0.35, "As 4s": 0.017, "As 4p": 0.29}}, "ground_state": {"method": "r²SCAN", "program": "our DFT code", "energy_above_hull_meV_per_atom": 42, "magnetic_order": "none"}, "notes_on_the_results": {"notes": ["Within 1.5 eV of the Fermi level the density of states, per eV and atom and averaged over about 0.1 eV, is highest (1.64) at the lower end of that range. Within 1.5 eV of the Fermi level it is lowest (0.21) at +0.40 eV."]}, "run_times": {"this_property": ["Our DFT code, r²SCAN single point with density of states, 2 runs (10 atoms, 8×8×8 k-mesh, 14×14×14 k-mesh for the density of states): 66 to 70 s each on 16 vCPUs (AMD EPYC).", "Of these, the runs added for the analysis of the shells (methods run: r²SCAN) used 18 vCPU-minutes.", "Of these, the runs added for the analysis of the Fermi level (methods run: r²SCAN) used 19 vCPU-minutes.", "A calculation may also rest on runs that weren't added for it."]}}